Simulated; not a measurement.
{"formula": "Sc2ZrRh3Si3", "space_group": "Amm2", "property": "plasma frequency and Fermi velocity", "method": {"name": "r²SCAN", "program": "The DFT code and BoltzTraP2 26.3.1", "known_error": "In our tests on 28 metals, its plasma frequencies missed the measured ones by 13% in the median and were mostly too high, most of all in the magnets Fe and FeSn, at 1.7 and 2.6 times the measured."}, "notes": ["BoltzTraP2 interpolated the bands from 616 irreducible k-points. The sums over the Fermi surface are at 300 K, without spin–orbit coupling. The plasma frequency is Drude's, unscreened. All electrons are taken to have one mean free path λ, which isn't calculated. Correlations that make electrons heavier are left out."], "values": {"plasma_frequency_eV": 3.83, "rms_fermi_velocity_1e5_m_per_s": 4.23, "resistivity_times_mean_free_path_1e-16_ohm_m2": 15.8, "lowest_plasma_frequency_eV": 1.75, "highest_plasma_frequency_eV": 6.07, "resistivity_times_mean_free_path_along_best_axis_1e-16_ohm_m2": 6.83, "resistivity_times_mean_free_path_along_worst_axis_1e-16_ohm_m2": 53.1}, "structure": {"cell": {"a": 3.841, "b": 11.31, "c": 6.54}, "sites": [["Sc", "4d", 0, 0.2118, 0], ["Zr", "2a", 0, 0, 0.3646], ["Rh", "2b", 0.5, 0, 0.0338], ["Rh", "4e", 0.5, 0.1217, 0.6654], ["Si", "2a", 0, 0, 0.7906], ["Si", "4e", 0.5, 0.1681, 0.2883]], "relaxed_in": "r²SCAN", "starting_structure": "a calculated one from the Open Quantum Materials Database"}, "ground_state": {"method": "r²SCAN", "program": "dft", "energy_above_hull_meV_per_atom": 34, "magnetic_order": "none"}, "notes_on_the_results": {"notes": ["The plasma frequency is 6.07 eV along a, 2.01 along c and 1.75 along b, with a root mean square of 3.83. On their own k-mesh, these sums have 0.49 states per eV and atom at the Fermi level.", "The resistivity times λ is 6.83 × 10⁻¹⁶ Ω m² along a, 40.6 along c and 53.1 along b, with a harmonic mean of 15.8."]}, "run_times": {"this_property": ["r²SCAN single point with band energies (9 atoms, 324 k-points, bands at 100 k-points): 30 s on 4 vCPUs (AMD EPYC).", "r²SCAN single point with band energies, 4 runs (9 atoms, 324 k-points): from 12 s (bands at 320 k-points) to 18 s (bands at 616 k-points) on 16 vCPUs (AMD EPYC), summing to 62 s.", "BoltzTraP2, band interpolation and Boltzmann transport, 3 runs (9 atoms, 6 bands): from 4 s (100 irreducible k-points) to 4 s (616 irreducible k-points) on 4 vCPUs (AMD EPYC), summing to 12 s.", "Together these used 19 vCPU-minutes."]}}